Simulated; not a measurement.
{"series": "Capture at the (+1/0) level of Mg_Ga in β-Ga₂O₃, alone and with a neighbouring defect", "what_changes": "the neighbour", "about": "These values are gathered from the members' own records, and the series may have further members that aren't given here. A pair of members is compared in the methods that have both. The methods disagree on it if two put it in opposite orders, each by more than any stated margin, and it's otherwise too close to tell if one is within that margin. Signs are counted likewise. A percentage is null where the mean size is within the margin. Agreement between methods doesn't show that they're right.", "quantities": [{"quantity": "the level above the valence band, in eV", "methods_and_checks": ["DFT, in supercells of 120 to 224 sites, with the screened hybrid HSE06, r²SCAN with 1/ε∞ of exact exchange (DD-r²SCAN), the middle-range hybrid HISS and plain r²SCAN. Each has its own band edges and its own curves, along the line between the two charges' minima. A small v is a vacancy. HSE06's levels passed their lab check, missing 55 measured ones, mostly in Si, Ge and GaN, by 0.13 eV on average (10% of the gap), while HISS's and r²SCAN's failed it. HSE06's differences within a host missed by 0.14 eV, nearly their own mean size, its only three in oxides were about 0.4 eV too shallow, and no gate oxide or silicon nitride was checked."], "members": [{"member": "Mg_Ga", "note": "It lies on site 2 of Ga's 2 kinds (6 O at a mean 2.00 Å in the crystal). Its own record has further notes."}, {"member": "Mg_Ga–v_O", "note": "It lies on site 1 of O's 3 kinds (3 Ga at a mean 1.91 Å in the crystal) and site 2 of Ga's 2 kinds (6 O at a mean 2.00 Å in the crystal). 0 is never the stable charge. Its own record has further notes.", "HSE06": 3.44, "DD-r²SCAN": 4.13, "HISS": 4.15, "r²SCAN": 2.45}, {"member": "Mg_Ga–H_i", "note": "It lies on site 2 of Ga's 2 kinds (6 O at a mean 2.00 Å in the crystal). It's outside the gap in r²SCAN.", "HSE06": 0.5, "HISS": 1.13, "r²SCAN": -0.08}, {"member": "Be_Ga–Mg_Ga", "note": "It lies on site 1 of Ga's 2 kinds (4 O at a mean 1.84 Å in the crystal) and site 2 of Ga's 2 kinds (6 O at a mean 2.00 Å in the crystal). Its own record has further notes. Its +1 is a form that was reached from a neighbouring charge, 0.25 eV (6% of the gap) under the search's, and other members may have such a form uncounted. It's outside the gap in r²SCAN.", "HSE06": 0.85, "DD-r²SCAN": 1.56}, {"member": "C_O–Mg_Ga", "note": "It lies on site 1 of O's 3 kinds (3 Ga at a mean 1.91 Å in the crystal) and site 2 of Ga's 2 kinds (6 O at a mean 2.00 Å in the crystal).", "HSE06": 3.11, "DD-r²SCAN": 3.73, "HISS": 3.75, "r²SCAN": 2.14}, {"member": "F_O–Mg_Ga", "note": "It lies on site 1 of O's 3 kinds (3 Ga at a mean 1.91 Å in the crystal) and site 2 of Ga's 2 kinds (6 O at a mean 2.00 Å in the crystal). It's outside the gap in r²SCAN.", "HSE06": 0.49, "DD-r²SCAN": 1.29, "HISS": 1.12, "r²SCAN": -0.08}, {"member": "Mg_Ga–Mg_Ga", "note": "It lies on site 1 of Ga's 2 kinds (4 O at a mean 1.84 Å in the crystal) and site 2 of Ga's 2 kinds (6 O at a mean 2.00 Å in the crystal). Its own record has further notes. It's outside the gap in r²SCAN.", "HSE06": 0.45, "DD-r²SCAN": 1.24, "HISS": 1.07, "r²SCAN": -0.09}, {"member": "Al_Ga–Mg_Ga", "note": "It lies on site 2 of Ga's 2 kinds (6 O at a mean 2.00 Å in the crystal) and site 2 of Ga's 2 kinds (6 O at a mean 2.00 Å in the crystal). Its own record has further notes. It's outside the gap in r²SCAN.", "HSE06": 0.55, "DD-r²SCAN": 1.34}, {"member": "Mg_Ga–Si_Ga", "note": "It lies on site 1 of Ga's 2 kinds (4 O at a mean 1.84 Å in the crystal) and site 2 of Ga's 2 kinds (6 O at a mean 2.00 Å in the crystal). Its own record has further notes. It's outside the gap in r²SCAN.", "HSE06": 0.49, "DD-r²SCAN": 1.28, "HISS": 1.12, "r²SCAN": -0.08}, {"member": "Mg_Ga–S_O", "note": "It lies on site 1 of O's 3 kinds (3 Ga at a mean 1.91 Å in the crystal) and site 2 of Ga's 2 kinds (6 O at a mean 2.00 Å in the crystal). 0 is never the stable charge. Its own record has further notes.", "HSE06": 2.38, "DD-r²SCAN": 2.97, "HISS": 3.08}, {"member": "Cl_O–Mg_Ga", "note": "It lies on site 1 of O's 3 kinds (3 Ga at a mean 1.91 Å in the crystal) and site 2 of Ga's 2 kinds (6 O at a mean 2.00 Å in the crystal). It's outside the gap in r²SCAN.", "HSE06": 0.49, "DD-r²SCAN": 1.29, "HISS": 1.13, "r²SCAN": -0.09}, {"member": "Ca_Ga–Mg_Ga", "note": "It lies on site 1 of Ga's 2 kinds (4 O at a mean 1.84 Å in the crystal) and site 2 of Ga's 2 kinds (6 O at a mean 2.00 Å in the crystal). Its own record has further notes.", "HSE06": 0.67, "DD-r²SCAN": 1.44, "r²SCAN": 0.01}, {"member": "Fe_Ga–Mg_Ga", "note": "It lies on site 2 of Ga's 2 kinds (6 O at a mean 2.00 Å in the crystal) and site 2 of Ga's 2 kinds (6 O at a mean 2.00 Å in the crystal). Its own record has further notes.", "HSE06": 0.65, "DD-r²SCAN": 0.91, "HISS": 0.8, "r²SCAN": 0.56}, {"member": "Mg_Ga–Ga_i", "note": "It lies on site 2 of Ga's 2 kinds (6 O at a mean 2.00 Å in the crystal). +1 is never the stable charge. Its own record has further notes.", "HSE06": 3.85, "r²SCAN": 2.97}, {"member": "Ge_Ga–Mg_Ga", "note": "It lies on site 1 of Ga's 2 kinds (4 O at a mean 1.84 Å in the crystal) and site 2 of Ga's 2 kinds (6 O at a mean 2.00 Å in the crystal). It's outside the gap in r²SCAN.", "HSE06": 0.48, "HISS": 0.95, "r²SCAN": -0.08}, {"member": "In_Ga–Mg_Ga", "note": "It lies on site 2 of Ga's 2 kinds (6 O at a mean 2.00 Å in the crystal) and site 2 of Ga's 2 kinds (6 O at a mean 2.00 Å in the crystal). Its own record has further notes.", "HSE06": 0.52, "HISS": 1.15}, {"member": "Mg_Ga–Sn_Ga", "note": "It lies on site 2 of Ga's 2 kinds (6 O at a mean 2.00 Å in the crystal) and site 2 of Ga's 2 kinds (6 O at a mean 2.00 Å in the crystal). It's outside the gap in r²SCAN.", "HSE06": 0.5, "HISS": 1.13, "r²SCAN": -0.07}, {"member": "Hf_Ga–Mg_Ga", "note": "It lies on site 2 of Ga's 2 kinds (6 O at a mean 2.00 Å in the crystal) and site 2 of Ga's 2 kinds (6 O at a mean 2.00 Å in the crystal). It's outside the gap in r²SCAN.", "HSE06": 0.49, "DD-r²SCAN": 1.28, "r²SCAN": -0.08}]}, {"quantity": "the mean of the two charges' relaxation energies, in eV", "methods_and_checks": ["DFT, in supercells of 120 to 224 sites, with the screened hybrid HSE06, r²SCAN with 1/ε∞ of exact exchange (DD-r²SCAN), the middle-range hybrid HISS and plain r²SCAN. Each has its own band edges and its own curves, along the line between the two charges' minima. A small v is a vacancy. These missed their lab check: 20 in HSE06, mostly in GaN, were too large by 0.17 eV on average (53% of their mean), as an offset and not a factor, though changes within a host were good to 28%."], "members": [{"member": "Mg_Ga", "note": "It lies on site 2 of Ga's 2 kinds (6 O at a mean 2.00 Å in the crystal). Its own record has further notes. HSE06's and DD-r²SCAN's rest on an extended curve."}, {"member": "Mg_Ga–v_O", "note": "It lies on site 1 of O's 3 kinds (3 Ga at a mean 1.91 Å in the crystal) and site 2 of Ga's 2 kinds (6 O at a mean 2.00 Å in the crystal). 0 is never the stable charge. Its own record has further notes. HSE06's, DD-r²SCAN's, HISS's and r²SCAN's rest on an extended curve."}, {"member": "Mg_Ga–H_i", "note": "It lies on site 2 of Ga's 2 kinds (6 O at a mean 2.00 Å in the crystal). HSE06's and r²SCAN's rest on an extended curve.", "HSE06": 1.15, "DD-r²SCAN": 1.37, "HISS": 1.47, "r²SCAN": 0.38}, {"member": "Be_Ga–Mg_Ga", "note": "It lies on site 1 of Ga's 2 kinds (4 O at a mean 1.84 Å in the crystal) and site 2 of Ga's 2 kinds (6 O at a mean 2.00 Å in the crystal). Its own record has further notes. Its +1 is a form that was reached from a neighbouring charge, 0.25 eV (6% of the gap) under the search's, and other members may have such a form uncounted. HSE06's rests on an extended curve.", "HSE06": 1.78, "DD-r²SCAN": 1.73, "HISS": 1.87}, {"member": "C_O–Mg_Ga", "note": "It lies on site 1 of O's 3 kinds (3 Ga at a mean 1.91 Å in the crystal) and site 2 of Ga's 2 kinds (6 O at a mean 2.00 Å in the crystal).", "HSE06": 1.37, "HISS": 1.48, "r²SCAN": 1.28}, {"member": "F_O–Mg_Ga", "note": "It lies on site 1 of O's 3 kinds (3 Ga at a mean 1.91 Å in the crystal) and site 2 of Ga's 2 kinds (6 O at a mean 2.00 Å in the crystal). HSE06's and r²SCAN's rest on an extended curve.", "HSE06": 1.15, "DD-r²SCAN": 1.37, "HISS": 1.47, "r²SCAN": 0.39}, {"member": "Mg_Ga–Mg_Ga", "note": "It lies on site 1 of Ga's 2 kinds (4 O at a mean 1.84 Å in the crystal) and site 2 of Ga's 2 kinds (6 O at a mean 2.00 Å in the crystal). Its own record has further notes. HSE06's and DD-r²SCAN's rest on an extended curve.", "DD-r²SCAN": 1.35, "HISS": 1.43, "r²SCAN": 0.33}, {"member": "Al_Ga–Mg_Ga", "note": "It lies on site 2 of Ga's 2 kinds (6 O at a mean 2.00 Å in the crystal) and site 2 of Ga's 2 kinds (6 O at a mean 2.00 Å in the crystal). Its own record has further notes. HSE06's rests on an extended curve.", "HSE06": 1.09, "DD-r²SCAN": 1.37, "r²SCAN": 0.32}, {"member": "Mg_Ga–Si_Ga", "note": "It lies on site 1 of Ga's 2 kinds (4 O at a mean 1.84 Å in the crystal) and site 2 of Ga's 2 kinds (6 O at a mean 2.00 Å in the crystal). Its own record has further notes. HSE06's and r²SCAN's rest on an extended curve.", "DD-r²SCAN": 1.37, "HISS": 1.47, "r²SCAN": 0.36}, {"member": "Mg_Ga–S_O", "note": "It lies on site 1 of O's 3 kinds (3 Ga at a mean 1.91 Å in the crystal) and site 2 of Ga's 2 kinds (6 O at a mean 2.00 Å in the crystal). 0 is never the stable charge. Its own record has further notes. HSE06's, DD-r²SCAN's, HISS's and r²SCAN's rest on an extended curve.", "HSE06": 2.64, "DD-r²SCAN": 2.94, "HISS": 3.14}, {"member": "Cl_O–Mg_Ga", "note": "It lies on site 1 of O's 3 kinds (3 Ga at a mean 1.91 Å in the crystal) and site 2 of Ga's 2 kinds (6 O at a mean 2.00 Å in the crystal). HSE06's and r²SCAN's rest on an extended curve.", "HSE06": 1.13, "DD-r²SCAN": 1.36, "r²SCAN": 0.37}, {"member": "Ca_Ga–Mg_Ga", "note": "It lies on site 1 of Ga's 2 kinds (4 O at a mean 1.84 Å in the crystal) and site 2 of Ga's 2 kinds (6 O at a mean 2.00 Å in the crystal). Its own record has further notes. HSE06's and r²SCAN's rest on an extended curve.", "HSE06": 1.24, "DD-r²SCAN": 1.41, "r²SCAN": 0.7}, {"member": "Fe_Ga–Mg_Ga", "note": "It lies on site 2 of Ga's 2 kinds (6 O at a mean 2.00 Å in the crystal) and site 2 of Ga's 2 kinds (6 O at a mean 2.00 Å in the crystal). Its own record has further notes.", "HSE06": 0.99, "HISS": 1.06}, {"member": "Mg_Ga–Ga_i", "note": "It lies on site 2 of Ga's 2 kinds (6 O at a mean 2.00 Å in the crystal). +1 is never the stable charge. Its own record has further notes. HSE06's and r²SCAN's rest on an extended curve."}, {"member": "Ge_Ga–Mg_Ga", "note": "It lies on site 1 of Ga's 2 kinds (4 O at a mean 1.84 Å in the crystal) and site 2 of Ga's 2 kinds (6 O at a mean 2.00 Å in the crystal). HSE06's and r²SCAN's rest on an extended curve.", "HISS": 1.36}, {"member": "In_Ga–Mg_Ga", "note": "It lies on site 2 of Ga's 2 kinds (6 O at a mean 2.00 Å in the crystal) and site 2 of Ga's 2 kinds (6 O at a mean 2.00 Å in the crystal). Its own record has further notes. HSE06's rests on an extended curve.", "DD-r²SCAN": 1.36}, {"member": "Mg_Ga–Sn_Ga", "note": "It lies on site 2 of Ga's 2 kinds (6 O at a mean 2.00 Å in the crystal) and site 2 of Ga's 2 kinds (6 O at a mean 2.00 Å in the crystal). HSE06's and r²SCAN's rest on an extended curve.", "HSE06": 1.13, "DD-r²SCAN": 1.36}, {"member": "Hf_Ga–Mg_Ga", "note": "It lies on site 2 of Ga's 2 kinds (6 O at a mean 2.00 Å in the crystal) and site 2 of Ga's 2 kinds (6 O at a mean 2.00 Å in the crystal). HSE06's and r²SCAN's rest on an extended curve.", "HSE06": 1.13, "DD-r²SCAN": 1.36, "r²SCAN": 0.39}]}, {"quantity": "the classical barrier to capturing an electron, in eV, where the level is in the gap and the curves give one under 2.5", "methods_and_checks": ["DFT, in supercells of 120 to 224 sites, with the screened hybrid HSE06, r²SCAN with 1/ε∞ of exact exchange (DD-r²SCAN), the middle-range hybrid HISS and plain r²SCAN. Each has its own band edges and its own curves, along the line between the two charges' minima. A small v is a vacancy. These missed their lab check: half of 16 in HSE06 were 0.12 to 2.3 eV where the measured activation energy is under 0.09, so a high one doesn't show that the real capture is slow."], "members": [{"member": "Mg_Ga", "note": "It lies on site 2 of Ga's 2 kinds (6 O at a mean 2.00 Å in the crystal). Its own record has further notes. HSE06's is 1.5 to over 2.5, by where the extension begins. DD-r²SCAN's and HISS's rest on an extended curve. In HSE06 the range of the electron's barrier includes an extension from a point at which two orbitals seem to mix, which tends to be too high."}, {"member": "Mg_Ga–v_O", "note": "It lies on site 1 of O's 3 kinds (3 Ga at a mean 1.91 Å in the crystal) and site 2 of Ga's 2 kinds (6 O at a mean 2.00 Å in the crystal). 0 is never the stable charge. Its own record has further notes. HSE06's, DD-r²SCAN's, HISS's and r²SCAN's rest on an extended curve."}, {"member": "Mg_Ga–H_i", "note": "It lies on site 2 of Ga's 2 kinds (6 O at a mean 2.00 Å in the crystal)."}, {"member": "Be_Ga–Mg_Ga", "note": "It lies on site 1 of Ga's 2 kinds (4 O at a mean 1.84 Å in the crystal) and site 2 of Ga's 2 kinds (6 O at a mean 2.00 Å in the crystal). Its own record has further notes. Its +1 is a form that was reached from a neighbouring charge, 0.25 eV (6% of the gap) under the search's, and other members may have such a form uncounted."}, {"member": "C_O–Mg_Ga", "note": "It lies on site 1 of O's 3 kinds (3 Ga at a mean 1.91 Å in the crystal) and site 2 of Ga's 2 kinds (6 O at a mean 2.00 Å in the crystal).", "HSE06": 0.01, "DD-r²SCAN": 0.03, "HISS": 0.01, "r²SCAN": 0.03}, {"member": "F_O–Mg_Ga", "note": "It lies on site 1 of O's 3 kinds (3 Ga at a mean 1.91 Å in the crystal) and site 2 of Ga's 2 kinds (6 O at a mean 2.00 Å in the crystal)."}, {"member": "Mg_Ga–Mg_Ga", "note": "It lies on site 1 of Ga's 2 kinds (4 O at a mean 1.84 Å in the crystal) and site 2 of Ga's 2 kinds (6 O at a mean 2.00 Å in the crystal). Its own record has further notes. HSE06's, DD-r²SCAN's and HISS's rest on an extended curve."}, {"member": "Al_Ga–Mg_Ga", "note": "It lies on site 2 of Ga's 2 kinds (6 O at a mean 2.00 Å in the crystal) and site 2 of Ga's 2 kinds (6 O at a mean 2.00 Å in the crystal). Its own record has further notes. HSE06's, DD-r²SCAN's and HISS's rest on an extended curve."}, {"member": "Mg_Ga–Si_Ga", "note": "It lies on site 1 of Ga's 2 kinds (4 O at a mean 1.84 Å in the crystal) and site 2 of Ga's 2 kinds (6 O at a mean 2.00 Å in the crystal). Its own record has further notes."}, {"member": "Mg_Ga–S_O", "note": "It lies on site 1 of O's 3 kinds (3 Ga at a mean 1.91 Å in the crystal) and site 2 of Ga's 2 kinds (6 O at a mean 2.00 Å in the crystal). 0 is never the stable charge. Its own record has further notes. HSE06's, DD-r²SCAN's, HISS's and r²SCAN's rest on an extended curve.", "HISS": 0.07}, {"member": "Cl_O–Mg_Ga", "note": "It lies on site 1 of O's 3 kinds (3 Ga at a mean 1.91 Å in the crystal) and site 2 of Ga's 2 kinds (6 O at a mean 2.00 Å in the crystal)."}, {"member": "Ca_Ga–Mg_Ga", "note": "It lies on site 1 of Ga's 2 kinds (4 O at a mean 1.84 Å in the crystal) and site 2 of Ga's 2 kinds (6 O at a mean 2.00 Å in the crystal). Its own record has further notes."}, {"member": "Fe_Ga–Mg_Ga", "note": "It lies on site 2 of Ga's 2 kinds (6 O at a mean 2.00 Å in the crystal) and site 2 of Ga's 2 kinds (6 O at a mean 2.00 Å in the crystal). Its own record has further notes. HSE06's and r²SCAN's rest on an extended curve."}, {"member": "Mg_Ga–Ga_i", "note": "It lies on site 2 of Ga's 2 kinds (6 O at a mean 2.00 Å in the crystal). +1 is never the stable charge. Its own record has further notes. r²SCAN's rests on an extended curve."}, {"member": "Ge_Ga–Mg_Ga", "note": "It lies on site 1 of Ga's 2 kinds (4 O at a mean 1.84 Å in the crystal) and site 2 of Ga's 2 kinds (6 O at a mean 2.00 Å in the crystal)."}, {"member": "In_Ga–Mg_Ga", "note": "It lies on site 2 of Ga's 2 kinds (6 O at a mean 2.00 Å in the crystal) and site 2 of Ga's 2 kinds (6 O at a mean 2.00 Å in the crystal). Its own record has further notes. HSE06's, DD-r²SCAN's and HISS's rest on an extended curve."}, {"member": "Mg_Ga–Sn_Ga", "note": "It lies on site 2 of Ga's 2 kinds (6 O at a mean 2.00 Å in the crystal) and site 2 of Ga's 2 kinds (6 O at a mean 2.00 Å in the crystal)."}, {"member": "Hf_Ga–Mg_Ga", "note": "It lies on site 2 of Ga's 2 kinds (6 O at a mean 2.00 Å in the crystal) and site 2 of Ga's 2 kinds (6 O at a mean 2.00 Å in the crystal)."}]}, {"quantity": "the classical barrier to capturing a hole, in eV, where the level is in the gap and the curves give one under 2.5", "methods_and_checks": ["DFT, in supercells of 120 to 224 sites, with the screened hybrid HSE06, r²SCAN with 1/ε∞ of exact exchange (DD-r²SCAN), the middle-range hybrid HISS and plain r²SCAN. Each has its own band edges and its own curves, along the line between the two charges' minima. A small v is a vacancy. These missed their lab check: half of 16 in HSE06 were 0.12 to 2.3 eV where the measured activation energy is under 0.09, so a high one doesn't show that the real capture is slow."], "members": [{"member": "Mg_Ga", "note": "It lies on site 2 of Ga's 2 kinds (6 O at a mean 2.00 Å in the crystal). Its own record has further notes. HSE06's and DD-r²SCAN's rest on an extended curve.", "DD-r²SCAN": 0.0}, {"member": "Mg_Ga–v_O", "note": "It lies on site 1 of O's 3 kinds (3 Ga at a mean 1.91 Å in the crystal) and site 2 of Ga's 2 kinds (6 O at a mean 2.00 Å in the crystal). 0 is never the stable charge. Its own record has further notes."}, {"member": "Mg_Ga–H_i", "note": "It lies on site 2 of Ga's 2 kinds (6 O at a mean 2.00 Å in the crystal). HSE06's and DD-r²SCAN's rest on an extended curve.", "HSE06": 0.07, "DD-r²SCAN": 0.0, "HISS": 0.01}, {"member": "Be_Ga–Mg_Ga", "note": "It lies on site 1 of Ga's 2 kinds (4 O at a mean 1.84 Å in the crystal) and site 2 of Ga's 2 kinds (6 O at a mean 2.00 Å in the crystal). Its own record has further notes. Its +1 is a form that was reached from a neighbouring charge, 0.25 eV (6% of the gap) under the search's, and other members may have such a form uncounted. HSE06's, DD-r²SCAN's and HISS's rest on an extended curve.", "DD-r²SCAN": 0.0, "HISS": 0.03}, {"member": "C_O–Mg_Ga", "note": "It lies on site 1 of O's 3 kinds (3 Ga at a mean 1.91 Å in the crystal) and site 2 of Ga's 2 kinds (6 O at a mean 2.00 Å in the crystal)."}, {"member": "F_O–Mg_Ga", "note": "It lies on site 1 of O's 3 kinds (3 Ga at a mean 1.91 Å in the crystal) and site 2 of Ga's 2 kinds (6 O at a mean 2.00 Å in the crystal). HSE06's and DD-r²SCAN's rest on an extended curve.", "HSE06": 0.07, "DD-r²SCAN": 0.0}, {"member": "Mg_Ga–Mg_Ga", "note": "It lies on site 1 of Ga's 2 kinds (4 O at a mean 1.84 Å in the crystal) and site 2 of Ga's 2 kinds (6 O at a mean 2.00 Å in the crystal). Its own record has further notes. HSE06's and DD-r²SCAN's rest on an extended curve.", "DD-r²SCAN": 0.0}, {"member": "Al_Ga–Mg_Ga", "note": "It lies on site 2 of Ga's 2 kinds (6 O at a mean 2.00 Å in the crystal) and site 2 of Ga's 2 kinds (6 O at a mean 2.00 Å in the crystal). Its own record has further notes. HSE06's and DD-r²SCAN's rest on an extended curve.", "HSE06": 0.06, "DD-r²SCAN": 0.0, "HISS": 0.01}, {"member": "Mg_Ga–Si_Ga", "note": "It lies on site 1 of Ga's 2 kinds (4 O at a mean 1.84 Å in the crystal) and site 2 of Ga's 2 kinds (6 O at a mean 2.00 Å in the crystal). Its own record has further notes. HSE06's and DD-r²SCAN's rest on an extended curve.", "DD-r²SCAN": 0.0}, {"member": "Mg_Ga–S_O", "note": "It lies on site 1 of O's 3 kinds (3 Ga at a mean 1.91 Å in the crystal) and site 2 of Ga's 2 kinds (6 O at a mean 2.00 Å in the crystal). 0 is never the stable charge. Its own record has further notes.", "DD-r²SCAN": 0.0, "HISS": 0.01}, {"member": "Cl_O–Mg_Ga", "note": "It lies on site 1 of O's 3 kinds (3 Ga at a mean 1.91 Å in the crystal) and site 2 of Ga's 2 kinds (6 O at a mean 2.00 Å in the crystal). HSE06's and DD-r²SCAN's rest on an extended curve.", "HSE06": 0.07, "DD-r²SCAN": 0.0, "HISS": 0.01}, {"member": "Ca_Ga–Mg_Ga", "note": "It lies on site 1 of Ga's 2 kinds (4 O at a mean 1.84 Å in the crystal) and site 2 of Ga's 2 kinds (6 O at a mean 2.00 Å in the crystal). Its own record has further notes. HSE06's, DD-r²SCAN's and r²SCAN's rest on an extended curve.", "HSE06": 0.04, "DD-r²SCAN": 0.0, "HISS": 0.0}, {"member": "Fe_Ga–Mg_Ga", "note": "It lies on site 2 of Ga's 2 kinds (6 O at a mean 2.00 Å in the crystal) and site 2 of Ga's 2 kinds (6 O at a mean 2.00 Å in the crystal). Its own record has further notes. r²SCAN's rests on an extended curve.", "DD-r²SCAN": 0.0, "HISS": 0.01, "r²SCAN": 0.03}, {"member": "Mg_Ga–Ga_i", "note": "It lies on site 2 of Ga's 2 kinds (6 O at a mean 2.00 Å in the crystal). +1 is never the stable charge. Its own record has further notes."}, {"member": "Ge_Ga–Mg_Ga", "note": "It lies on site 1 of Ga's 2 kinds (4 O at a mean 1.84 Å in the crystal) and site 2 of Ga's 2 kinds (6 O at a mean 2.00 Å in the crystal). HSE06's and DD-r²SCAN's rest on an extended curve.", "HSE06": 0.07, "DD-r²SCAN": 0.0}, {"member": "In_Ga–Mg_Ga", "note": "It lies on site 2 of Ga's 2 kinds (6 O at a mean 2.00 Å in the crystal) and site 2 of Ga's 2 kinds (6 O at a mean 2.00 Å in the crystal). Its own record has further notes. HSE06's and DD-r²SCAN's rest on an extended curve.", "HSE06": 0.07, "DD-r²SCAN": 0.0, "HISS": 0.01}, {"member": "Mg_Ga–Sn_Ga", "note": "It lies on site 2 of Ga's 2 kinds (6 O at a mean 2.00 Å in the crystal) and site 2 of Ga's 2 kinds (6 O at a mean 2.00 Å in the crystal). HSE06's and DD-r²SCAN's rest on an extended curve.", "HSE06": 0.07, "DD-r²SCAN": 0.0, "HISS": 0.01}, {"member": "Hf_Ga–Mg_Ga", "note": "It lies on site 2 of Ga's 2 kinds (6 O at a mean 2.00 Å in the crystal) and site 2 of Ga's 2 kinds (6 O at a mean 2.00 Å in the crystal). HSE06's and DD-r²SCAN's rest on an extended curve.", "HSE06": 0.07, "DD-r²SCAN": 0.0}]}]}